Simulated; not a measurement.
{"formula": "BaZnSe2", "space_group": "Pnma", "property": "band gap", "method": {"name": "HSE06, without phonons or spin–orbit coupling, but for the values that name the coupling", "program": "dft", "known_error": "In our tests on 150 semiconductors to which it gave 1 to 4 eV, HSE06 missed the measured gap by 0.3 eV on average, and was up to about 1 eV too narrow in ionic ones."}, "notes": ["In our tests on 16 gaps under 4 eV, HSE06 with the coupling was 0.2 eV narrower than measured on average, and it can be 1 eV narrower in an ionic crystal."], "values": {"band_gap_eV": 2.77, "gap_type": "direct", "valence_top_at": "Γ", "conduction_bottom_at": "Γ", "least_direct_gap_eV": 2.77, "band_gap_with_spin_orbit_eV": 2.68}, "structure": {"cell": {"a": 7.191, "b": 4.206, "c": 15.316}, "sites": [["Ba", "4c", 0.0472, 0.25, 0.1557], ["Zn", "4c", 0.3903, 0.25, 0.9366], ["Se", "4c", 0.2246, 0.25, 0.5193], ["Se", "4c", 0.272, 0.25, 0.7935]], "relaxed_in": "r²SCAN+rVV10", "starting_structure": "a calculated one from the Alexandria database"}, "ground_state": {"method": "r²SCAN+rVV10", "program": "dft", "energy_above_hull_meV_per_atom": 67, "band_gap_eV": 2.23, "magnetic_order": "none"}, "notes_on_the_results": {"notes": ["The gap with spin–orbit coupling is HSE06's, less the 0.09 eV that the coupling takes from the gap in r²SCAN on this structure."]}, "run_times": {"this_property": ["HSE06 single point with band energies, 2 runs (16 atoms, 24 k-points): 22 s (bands at 1 k-point) and 27 s (bands at 4 k-points) on 32 vCPUs (AMD EPYC).", "r²SCAN single point, 2 runs (16 atoms): 11 s (24 k-points) and 23 s (84 k-points) on 4 vCPUs (AMD EPYC).", "r²SCAN single point with band energies (16 atoms, 24 k-points, bands at 44 k-points): 13 s on 16 vCPUs (AMD EPYC).", "r²SCAN single point with band energies (16 atoms, 24 k-points, bands at 11 k-points): 13 s on 4 vCPUs (AMD EPYC).", "r²SCAN+SOC single point with band energies (16 atoms, 24 k-points, with a search for the band edges over many further k-points): 22 s on 16 vCPUs (AMD EPYC).", "Together these used 39 vCPU-minutes.", "Of these, the runs added for a study of the band edges with spin–orbit coupling (methods run: r²SCAN, r²SCAN+SOC) used 12 vCPU-minutes.", "A calculation may also rest on runs that weren't added for it."]}}